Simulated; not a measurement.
{"formula": "Fe3Al2Si3O12", "space_group": "Ia-3d", "property": "the elastic constants, and the bulk, shear and Young's moduli", "method": {"name": "small strains, starting from the crystal as relaxed in PBEsol", "program": "our DFT code", "run_in": "PBEsol", "as_run": ["Our DFT code strained the relaxed crystal, in PBEsol."], "in_general": "The cell is strained slightly along each independent direction, its atoms are relaxed, and the elastic constants are read from the stresses, in the ground state's own method and magnetic order. The moduli are Hill's means for a dense polycrystal at 0 K. They say how a perfect crystal gives at first, and nothing of when it yields or breaks. Our DFT code, VASP or ABINIT gives the forces and stresses, and our own scripts fit the constants to them. Outside our DFT code they also relax the atoms, and they correct VASP's stress for its cutoff.", "caveats": ["The ground state's runs didn't search the filling of the open d or f shell, so a state of lower energy, perhaps with a gap, may have been missed."]}, "notes": ["Our DFT code strained the relaxed crystal, in PBEsol."], "caution": "Some of these results are doubtful; see the notes after them.", "values": {"bulk_modulus_in_GPa": 171, "shear_modulus_in_GPa": 72, "Young's_modulus_in_GPa": 189}, "structure": {"cell": {"a": 11.485}, "sites": [["Fe", "24c", 0.125, 0, 0.25], ["Al", "16a", 0, 0, 0], ["Si", "24d", 0.375, 0, 0.25], ["O", "96h", 0.0337, 0.0514, 0.6526]], "relaxed_in": "PBEsol", "starting_structure": "a measured one from the Crystallography Open Database"}, "notes_on_the_results": {"notes": ["Elastic constants in GPa (atoms relaxed under strains of about 2%): C₁₁ = 278, C₁₂ = 117, C₄₄ = 66.5.", "A polycrystal, by Hill's mean: bulk modulus 171 GPa, shear modulus 71.9 GPa, Young's modulus 189 GPa, Poisson's ratio 0.32.", "A strain moves atoms by up to 0.12 Å, so a constant may depend on the strain's size."]}, "run_times": {"this_calculation": ["Our DFT code, PBEsol relaxation in a fixed cell for the elastic constants, 7 runs (80 atoms, 7×7×7 k-mesh, spin-polarised): from 17 min (5 steps) to 9.9 h (8 steps) on 16 vCPUs, summing to 25 h.", "Our DFT code, PBEsol single point for the elastic constants (80 atoms, 7×7×7 k-mesh, spin-polarised): 6.8 min on 16 vCPUs (Intel Xeon).", "Together these used 396 vCPU-hours."]}}